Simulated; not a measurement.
{"formula": "Bi6SnSe10", "space_group": "R-3m", "property": "Mössbauer parameters", "of": {"nucleus": "119Sn"}, "method": {"name": "r²SCAN+rVV10", "program": "dft", "known_error": "In our tests its isomer shifts missed 27 measured ones by 0.12 mm/s on average, and its splittings were typically a quarter off, and too large for tin(II)."}, "notes": ["The parameters are for atoms at rest. Velocities are for the γ ray of 23.87 keV. The splitting has the sign of eQVzz, for the excited level's tabulated quadrupole moment Q of −132 mb (Stone, IAEA, INDC(NDS)-0833, 2021).", "The isomer shift is against CaSnO₃ or SnO₂, from the density at the nucleus by a straight line that is fitted to the measured shifts of 27 sites. How well it ranks similar crystals hasn't been tested.", "Spin–orbit coupling is left out, which can move the gradients at and beside Bi and Sn. In our tests it moved some heavy elements' by next to nothing, and Bi's in Bi₂Se₃ by over half.", "The remaining notes are on the crystal's structure and ground state.", "Without spin–orbit coupling, the gap in r²SCAN+rVV10 of a compound of Pb, Bi or Po can be far wider than the real one, as it is in PbTe and Bi₂Te₃.", "With spin–orbit coupling a gap in r²SCAN+rVV10 is usually too narrow, so it needn't be nearer the real one than the gap without."], "structure": {"cell": {"a": 4.154, "c": 98.286}, "sites": [["Bi", "6c", 0, 0, 0.2359], ["Bi", "6c", 0, 0, 0.2956], ["Bi", "6c", 0, 0, 0.4701], ["Sn", "3a", 0, 0, 0], ["Se", "6c", 0, 0, 0.0534], ["Se", "6c", 0, 0, 0.1171], ["Se", "6c", 0, 0, 0.1808], ["Se", "6c", 0, 0, 0.3512], ["Se", "6c", 0, 0, 0.415]], "relaxed_in": "r²SCAN+rVV10", "starting_structure": "a guess, made by putting other elements into another crystal's structure, and relaxing or resizing it with learned potentials"}, "values": {"sites": {"Sn": {"isomer_shift_mm_per_s": 3.74, "quadrupole_splitting_mm_per_s": 0.01, "Vzz_1e21_V_per_m2": -0.113, "asymmetry": 0, "Vzz_axis": "along c"}}}, "ground_state": {"method": "r²SCAN+rVV10", "program": "dft", "energy_above_hull_meV_per_atom": 4, "magnetic_order": "none"}, "notes_on_the_results": {"notes": ["By Löwdin's projections, Sn's valence shell holds 1.88 s and 1.73 p electrons, of which the p orbital along the axis of Vzz holds 0.59 electrons, and the two across it 0.57 each on average. These counts move charge from anions to cations, so they compare only between sites with like neighbours, and to about 0.03 electron. In our tests an imbalance of under 0.2 electron followed the gradient poorly. In a few test crystals an s electron was worth about +3.6 mm/s of shift, and a p electron −0.4."]}, "run_times": {"this_property": ["r²SCAN+rVV10 single point with electric field gradients (17 atoms, 100 k-points): 16 s on 16 vCPUs (AMD EPYC).", "r²SCAN+rVV10 single point (17 atoms, 100 k-points): 19 s on 16 vCPUs (AMD EPYC).", "Together these used 9.3 vCPU-minutes."]}}